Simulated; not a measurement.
{"formula": "Zn2Ti3O8", "space_group": "R-3m", "property": "relaxed structure and formation energy", "method": {"name": "r²SCAN", "program": "dft", "known_error": "On oxides and halides in our tests, it missed measured formation enthalpies by 0.07 eV per atom and volumes by 1% on average. Its competing phases and elements may have used any of our builds. Put on one zero, their energies agreed within 0.13 meV per atom in nine of ten, but about one magnetic run in fifty ended in another state."}, "notes": ["A learned potential took the relaxation's first steps, and DFT finished it. No distortion of lower symmetry was looked for, except any that an order of spins or orbitals brings, so the crystal may be unstable against one.", "The hull is built from a list of measured and predicted phases of these elements, in the same method. Most of those were relaxed by a learned potential and then loosely by DFT, which in a few left the potential's cell as it was.", "In our tests the cohesive energies of 22 transition metals missed by 0.4 eV per atom on average, and a compound carries its elements' errors in proportion.", "A label such as O1 counts that element's sites, in the structure's order.", "The formation energy is relative to hcp Zn, ω-Ti (lower in r²SCAN than its usual form) and O₂ molecules.", "The relaxed crystal is itself among the listed phases, one from the Materials Project.", "The gap in r²SCAN is typically 20 to 30% too narrow, by our tests."], "values": {"formation_energy_eV_per_atom": -2.73, "energy_above_hull_meV_per_atom": 92, "cohesive_energy_eV_per_atom": 5.79, "band_gap_eV": 2.38, "gap_is_direct": false, "least_direct_gap_eV": 2.59, "density_g_per_cm3": 4.61, "volume_Å3_per_atom": 11.14, "magnetic_order": "none", "dimensions_of_bonding": 3, "is_polar": false, "nearest_neighbours_Å": {"Ti–O": 1.93, "Zn–O": 1.94}, "neighbours": {"Zn": "4 O (3 at 1.94 and 1 at 2.00 Å) [ZnO₄ tetrahedron]", "Ti": "6 O (4 at 1.93 and 2 at 2.03 Å) [TiO₆ octahedron, angles 83 to 97°]", "O1": "1 Zn at 2.00 Å and 3 Ti at 2.03 Å", "O2": "2 Ti at 1.93 Å and 1 Zn at 1.94 Å"}, "shortest_distances_of_other_pairs_Å": {"Ti–Ti": 2.98, "Zn–Zn": 3.24, "Zn–Ti": 3.39}, "lowest_mixture_of_other_formulas": [{"formula": "ZnTiO3", "space_group": "R-3", "share_of_atoms": 0.769, "formation_energy_eV_per_atom": -2.655, "structure_is_from": "the Materials Project"}, {"formula": "TiO2", "space_group": "I4_1/amd", "share_of_atoms": 0.231, "formation_energy_eV_per_atom": -3.326, "structure_is_from": "the Materials Project"}], "energy_above_that_mixture_meV_per_atom": 80}, "measured": ["Measured on ZnTi1.5O4 (alloy, spinel, Fd-3m): density 4.52 g/cm³ (X-ray density)."], "structure": {"cell": {"a": 5.96, "c": 14.121}, "sites": [["Zn", "6c", 0, 0, 0.3852], ["Ti", "9d", 0.5, 0, 0.5], ["O", "6c", 0, 0, 0.2435], ["O", "18h", 0.1554, 0.8446, 0.0969]], "relaxed_in": "r²SCAN", "before_relaxation": {"source": "a calculated one from the Materials Project", "space_group": "R-3m", "cell": {"a": 6.013, "c": 14.385}, "sites": [["Zn", "6c", 0, 0, 0.3844], ["Ti", "9d", 0.5, 0, 0.5], ["O", "6c", 0, 0, 0.2432], ["O", "18h", 0.155, 0.845, 0.0975]]}}, "notes_on_the_results": {"notes": ["Through its 4 O, Zn shares corners with 9 Ti. Through its 6 O, Ti shares edges with 4 Ti, and corners with 6 Zn.", "The crystal lies 92 meV per atom above another structure of this formula, one from the Materials Project in space group P4_332. That structure has a formation energy of −2.822 eV per atom and 11.3 Å³ per atom, and is listed with 52 atoms in its primitive cell. On its own mesh of k-points, that structure's gap is 3.1 eV in r²SCAN.", "The TiO₂ in the mixture lies 14 meV per atom below its usual form, which is in space group P4_2/mnm (COD 9001681).", "No moments survive from a start with parallel spins.", "The band gap is indirect, from the zone-boundary point k = (0, 0.5, 1) to Γ. The least direct gap lies at Γ. Here k is in the reciprocal axes of the conventional cell."]}, "run_times": {"relaxation_and_ground_state": ["The learned potential PET-MAD, first guess at the structure, which DFT may not use (13 atoms): 12 s on 4 vCPUs (AMD EPYC).", "r²SCAN single point, 2 runs (13 atoms): 10 s (4×4×4 k-mesh, spin-polarised) and 11 s (7×7×7 k-mesh) on 4 vCPUs (AMD EPYC).", "r²SCAN relaxation (13 atoms, 4×4×4 k-mesh, 5 steps): 10 s on 4 vCPUs (AMD EPYC).", "r²SCAN single point with band energies, 3 runs (13 atoms, 4×4×4 k-mesh): from 7 s (bands at 15 k-points) to 14 s (bands at 61 k-points) on 4 vCPUs (AMD EPYC), summing to 30 s.", "Together these used 4.9 vCPU-minutes."]}}